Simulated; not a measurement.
{"formula": "Cd5TeS4", "space_group": "I-4m2", "property": "point defect", "of": {"defect": "S vacancy", "site": ["S", "4f", 0, 0.5, 0.6418]}, "method": {"name": "r²SCAN+rVV10 supercell at one k-point, searched from several starting structures in PBEsol, corrected for its size, and set against HSE06's band edges", "program": "VASP 6.6.1, with our DFT code for the band edges and the permittivity, and pydefect 0.10.1 for the correction", "known_error": "Seven anion vacancies' levels were 0.6 eV from measured ones on average; formation energies were 0.5 eV off for Schottky and Frenkel pairs, nearly all in halides, and a like calculation of neutral oxygen vacancies was 0.8 eV off."}, "notes": ["Charges from +2 to −2 were calculated, in a supercell of 50 atoms whose images lie 9.5 Å apart. There, at one mean-value k-point, away from Γ, VASP relaxed 14 defect structures with PBEsol, and then, with r²SCAN+rVV10, the best at each charge that the defect held. A relaxation stops, often at its first step in the second functional, once it is predicted to gain under 4 meV more in the first or 8 meV in the second, and that gain is counted. One that runs out of steps may have up to 50 meV left. The size correction (after Kumagai and Oba) uses a static permittivity of 9.4 to 9.6 by axis. Of two sites it is on the one that is lowest at a charge of +2, by 0.24 eV in PBEsol. Its other charges were started only there, and on another site its levels may differ.", "The remaining notes are on the crystal's structure and ground state.", "Without spin–orbit coupling, a narrow gap in r²SCAN+rVV10 of a compound of Sb, Te, Hg or Tl can be too wide as well as too narrow.", "With spin–orbit coupling a gap in r²SCAN+rVV10 is usually too narrow, so it needn't be nearer the real one than the gap without."], "caution": "The crystal's structure or ground state is in some doubt; see the notes after the results.", "structure": {"cell": {"a": 4.256, "c": 29.538}, "sites": [["Cd", "2a", 0, 0, 0], ["Cd", "4e", 0, 0, 0.1896], ["Cd", "4e", 0, 0, 0.4056], ["Te", "2c", 0, 0.5, 0.25], ["S", "4f", 0, 0.5, 0.0472], ["S", "4f", 0, 0.5, 0.6418]], "relaxed_in": "r²SCAN+rVV10", "starting_structure": "a calculated one from the Materials Project"}, "values": {"host_band_gap_eV": 1.38, "stable_charges": [2, 0], "transition_levels": [{"charges": "+2/0", "above_valence_band_eV": 0.51, "below_conduction_band_eV": 0.87}], "formation_energy_with_fermi_level_at_valence_band_top_eV": {"+2": 0.26, "+1": 1.28, "0": 1.29, "-1": 2.94, "-2": 4.63}, "formation_energy_with_fermi_level_in_mid_gap_eV": 1.29, "growth_for_these_energies": {"favours_the_defect": "most", "chemical_potentials_from_elements_at_0_K_eV": {"S": -1.57}, "in_equilibrium_with": ["the phases into which the crystal would decompose, in its place", "elemental Cd", "solid CdS from the Materials Project"]}, "opposite_growth": {"chemical_potentials_from_elements_at_0_K_eV": {"S": -0.54}, "in_equilibrium_with": ["the phases into which the crystal would decompose, in its place", "elemental Te", "solid CdS from the Materials Project", "solid CdTe from the Materials Project"], "adds_to_formation_energy_eV": 1.03}}, "ground_state": {"method": "r²SCAN+rVV10", "program": "our DFT code", "energy_above_hull_meV_per_atom": 23, "magnetic_order": "none"}, "notes_on_the_results": {"notes": ["Aligned by the mean electrostatic potential, HSE06's valence-band top lies 0.24 eV below r²SCAN+rVV10's, and its conduction-band bottom 0.24 eV above r²SCAN+rVV10's, whose gap is 0.89 eV with the supercell's settings. These values leave out spin–orbit coupling, which narrows the ground state's gap by 0.15 eV. Unless it is said below, a deep level stays put while those edges move, so its depth changes by that edge's shift.", "The level (+2/0) takes more than one electron at once (negative U), and there the charge +1 lies 0.51 eV higher. No negative state was found to be stable in the gap (though the crossing (0/−1) lies only 0.27 eV inside the conduction band).", "At a charge of +2, its 4 nearest Cd (at first 2.55 Å away) move by 0.6 to 0.9 Å outwards. At a charge of 0, its 4 nearest Cd (at first 2.55 Å away) move by up to 0.8 Å outwards and 0.8 Å inwards.", "At a charge of −2 it or the atoms near it can rearrange, but the best such structure that was found misses being stable by 0.58 eV where it comes nearest: its 4 nearest Cd (at first 2.55 Å away) move by 0.4 to 0.6 Å inwards.", "These energies put the crystal 23 meV per atom above its competing phases of other formulas, which is within the functional's error, so it is taken as level with them, which narrows the chemical potentials' range or fixes them.", "The remaining notes are on the crystal's structure and ground state.", "Learned potentials relaxed some other structures of this formula and put them higher, and DFT didn't calculate them, so one may still be lower."]}, "run_times": {"this_property": ["Our DFT code, r²SCAN single point, 2 runs (10 atoms): 16 s (49 k-points) and 19 s (144 k-points) on 4 vCPUs.", "Our DFT code, r²SCAN single point with band energies, 2 runs (10 atoms, 100 k-points): 25 s (bands at 16 k-points) and 37 s (bands at 75 k-points) on 4 vCPUs (AMD EPYC).", "Our DFT code, HSE06 single point with band energies (10 atoms, 81 k-points, bands at 1 k-point): 1.8 min on 16 vCPUs (Intel Xeon).", "Our DFT code, r²SCAN single point with band energies (10 atoms, 81 k-points, bands at 4 k-points): 7 s on 4 vCPUs (AMD EPYC 9R45).", "Our DFT code, r²SCAN DFPT Γ-point phonons, permittivity and Born charges with their ground state (10 atoms, 100 k-points, 675-point k-mesh for the density and further k-points of its own for the field's response): 9 s on one H100 GPU.", "pydefect, finite-size charge corrections, 15 runs: 2 to 3 s each on 4 vCPUs, summing to 36 s.", "Its runs, timed or not, include those on the perfect crystal, and any on an element, but not those behind its hull of competing phases."]}}